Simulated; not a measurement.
{"formula": "YMg2Zn2", "space_group": "I4/mmm", "property": "plasma frequency and Fermi velocity", "method": {"name": "r²SCAN", "program": "The DFT code and BoltzTraP2 26.3.1", "known_error": "In our tests on 28 metals, its plasma frequencies missed the measured ones by 13% in the median and were mostly too high, most of all in the magnets Fe and FeSn, at 1.7 and 2.6 times the measured."}, "notes": ["BoltzTraP2 interpolated the bands from 525 irreducible k-points. The sums over the Fermi surface are at 300 K, without spin–orbit coupling. The plasma frequency is Drude's, unscreened. All electrons are taken to have one mean free path λ, which isn't calculated. Correlations that make electrons heavier are left out."], "values": {"plasma_frequency_eV": 6.2, "rms_fermi_velocity_1e5_m_per_s": 7.53, "resistivity_times_mean_free_path_1e-16_ohm_m2": 9.95, "lowest_plasma_frequency_eV": 5.54, "highest_plasma_frequency_eV": 6.51, "resistivity_times_mean_free_path_along_best_axis_1e-16_ohm_m2": 9.11, "resistivity_times_mean_free_path_along_worst_axis_1e-16_ohm_m2": 12.2}, "structure": {"cell": {"a": 4.172, "c": 12.03}, "sites": [["Y", "2a", 0, 0, 0], ["Mg", "4d", 0, 0.5, 0.25], ["Zn", "4e", 0, 0, 0.3998]], "relaxed_in": "r²SCAN", "starting_structure": "a calculated one from the Alexandria database"}, "ground_state": {"method": "r²SCAN", "program": "dft", "energy_above_hull_meV_per_atom": 50, "magnetic_order": "none"}, "notes_on_the_results": {"notes": ["The plasma frequency is 6.51 eV in the ab plane and 5.54 along c, with a root mean square of 6.20. On their own k-mesh, these sums have 0.54 states per eV and atom at the Fermi level.", "The resistivity times λ is 9.11 × 10⁻¹⁶ Ω m² in the ab plane and 12.2 along c, with a harmonic mean of 9.95."]}, "run_times": {"this_property": ["r²SCAN single point with band energies, 4 runs (5 atoms, 400 k-points): from 13 s (bands at 87 k-points) to 26 s (bands at 320 k-points) on 4 vCPUs (Intel Xeon), summing to 78 s.", "r²SCAN single point with band energies (5 atoms, 400 k-points, bands at 525 k-points): 16 s on 16 vCPUs (Intel Xeon).", "BoltzTraP2, band interpolation and Boltzmann transport, 3 runs (5 atoms): from 13 s (5 bands, 180 irreducible k-points) to 17 s (6 bands, 525 irreducible k-points) on 4 vCPUs (AMD EPYC), summing to 44 s.", "Together these used 12 vCPU-minutes."]}}